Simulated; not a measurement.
{"formula": "Na2ScMoO4", "space_group": "P2/m", "property": "electric field gradients and quadrupole couplings", "method": {"name": "r²SCAN+U (U = 2.7 eV on Mo)", "program": "dft", "known_error": "In our tests on 74 crystals, none a known magnet or with a U, 83 quadrupole couplings lay typically 10% from the measured ones, but small ones can be far off, and in four salts with nearly degenerate d orbitals Fe's Mössbauer splittings were mostly 1.6 to 3 times too large."}, "notes": ["The gradients are for atoms at rest. Vzz is the tensor's principal value of largest size. A coupling is the size of eQVzz/h, for the isotope's tabulated quadrupole moment Q (Stone, IAEA, INDC(NDS)-0833, 2021). A site's number counts its element's sites in the structure's order.", "The gradients are those of the magnetic state, whose order, uneven filling of the orbitals or slight distortion can give a site a gradient or an asymmetry that the structure's symmetry forbids. Where it makes a site's atoms differ, the largest is given. An NQR line leaves out the hyperfine field of that order, which would split it.", "The remaining notes are on the crystal's structure and ground state.", "The gap in r²SCAN+U may be too narrow, but a U on Mo or W can also open a gap in a crystal that is really a metal.", "r²SCAN+U can choose the wrong magnetic order, or give one to a crystal that really has none."], "caution": "Some of these results are doubtful; see the notes after them.", "values": {"sites": {"Na1": {"Vzz_1e21_V_per_m2": -0.65, "asymmetry": 0.15, "Vzz_axis": "at 49° to its shortest bond (to O)", "isotope": "23Na", "quadrupole_coupling_size_MHz": 1.64, "highest_NQR_line_MHz": 0.824}, "Na2": {"Vzz_1e21_V_per_m2": -0.67, "asymmetry": 0.15, "Vzz_axis": "at 47° to its shortest bond (to O)", "isotope": "23Na", "quadrupole_coupling_size_MHz": 1.69, "highest_NQR_line_MHz": 0.847}, "Sc": {"Vzz_1e21_V_per_m2": 1.9, "asymmetry": 0.38, "isotope": "45Sc", "quadrupole_coupling_size_MHz": 10.1, "highest_NQR_line_MHz": 2.13}, "Mo": {"Vzz_1e21_V_per_m2": -1.45, "asymmetry": 0.87, "isotope": "95Mo", "quadrupole_coupling_size_MHz": 0.774, "highest_NQR_line_MHz": 0.209}, "O1": {"Vzz_1e21_V_per_m2": 3.38, "asymmetry": 0.05, "isotope": "17O", "quadrupole_coupling_size_MHz": 2.09, "highest_NQR_line_MHz": 0.627}, "O2": {"Vzz_1e21_V_per_m2": -3.4, "asymmetry": 0.31, "isotope": "17O", "quadrupole_coupling_size_MHz": 2.11, "highest_NQR_line_MHz": 0.62}}}, "structure": {"cell": {"a": 5.483, "b": 3.149, "c": 5.7, "beta": 108.61}, "sites": [["Na", "1a", 0, 0, 0], ["Na", "1e", 0.5, 0.5, 0], ["Sc", "1f", 0, 0.5, 0.5], ["Mo", "1g", 0.5, 0, 0.5], ["O", "2m", 0.2315, 0, 0.7073], ["O", "2n", 0.2578, 0.5, 0.2888]], "relaxed_in": "r²SCAN+U (U = 2.7 eV on Mo)", "starting_structure": "a calculated one from the Alexandria database"}, "ground_state": {"method": "r²SCAN+U", "program": "dft", "energy_above_hull_meV_per_atom": 0, "magnetic_order": "antiferromagnetic"}, "notes_on_the_results": {"notes": ["Where the asymmetry is near 1, Vzz's sign and axis say little.", "The remaining notes are on the crystal's structure and ground state.", "A U works against bonds between atoms of Mo or W, and favours moments in their place. In this crystal, atoms of Mo or W have moments, and their polyhedra share edges or faces. Not all such neighbours really bond. But if these do, their moments, their couplings and the gap may be false, and a form with shorter bonds may be more stable. An oxide may also seem much more stable than it is: of 36 with such moments, the U lowered the energy above the hull in 28, and by over 100 meV per atom in 11."]}, "run_times": {"this_property": ["r²SCAN+U single point with electric field gradients (16 atoms, 192 k-points, spin-polarised): 13 s on 16 vCPUs (Intel Xeon)."]}}